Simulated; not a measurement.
{"formula": "PbAl2O4", "space_group": "Ama2", "property": "Raman spectrum", "method": {"name": "harmonic modes at Γ, from force constants, Born charges and Raman tensors by perturbation theory in r²SCAN, with Placzek's formula for a powder's areas at 532 nm and 300 K, off resonance", "program": "The DFT code, with our own scripts for the modes, their symmetries and their areas", "known_error": "In our tests on 40 insulators, half of 110 measured Raman lines were met within 1.4%, and nine in ten within 7%; the line of largest area was the one that is measured strongest in 8 of 10 crystals (whose spectra we took from memory), and no efficiency was set against a measured one."}, "notes": ["Strongest means of largest area. Widths aren't calculated, and a narrow line may stand taller.", "Only a few kinds of bond are examined in naming a mode's motion, so it may also stretch others.", "The vibrations are calculated without spin–orbit coupling, which can shift them with such heavy atoms.", "Stability away from Γ wasn't calculated.", "The remaining notes are on the crystal's structure and ground state.", "The gap in r²SCAN is typically 20 to 30% too narrow, by our tests.", "With spin–orbit coupling a gap in r²SCAN is usually too narrow, so it needn't be nearer the real one than the gap without."], "values": {"lines_allowed_by_symmetry": 39, "strongest_line_cm-1": 79, "strongest_line_percent_of_area": 47, "strongest_line_efficiency_1e-9_per_cm_per_sr": 150, "total_efficiency_1e-9_per_cm_per_sr": 320, "lines": [{"frequency_cm-1": 51, "symmetry": "B2", "area_percent_of_strongest": "<1", "kinetic_energy_and_motion": "Pb 77%, O 21%"}, {"frequency_cm-1": 54, "symmetry": "B1", "area_percent_of_strongest": 2, "kinetic_energy_and_motion": "O 48%, Al 31%, Pb 22%"}, {"frequency_cm-1": 79, "symmetry": "A1", "area_percent_of_strongest": 100, "kinetic_energy_and_motion": "Pb 93%"}, {"frequency_cm-1": 96, "symmetry": "B1", "area_percent_of_strongest": 6, "kinetic_energy_and_motion": "O 66%, Al 21%"}, {"frequency_cm-1": 99, "symmetry": "A2", "area_percent_of_strongest": 13, "kinetic_energy_and_motion": "Pb 98%"}, {"frequency_cm-1": 121, "symmetry": "B2", "area_percent_of_strongest": 4, "kinetic_energy_and_motion": "O 66%, Pb 26%"}, {"frequency_cm-1": 144, "symmetry": "B2", "area_percent_of_strongest": 3, "kinetic_energy_and_motion": "O 56%, Pb 25%, Al 19%"}, {"frequency_cm-1": 144, "symmetry": "A2", "area_percent_of_strongest": 1, "kinetic_energy_and_motion": "O 64%, Al 36%"}, {"frequency_cm-1": 151, "symmetry": "A1", "area_percent_of_strongest": 7, "kinetic_energy_and_motion": "Pb 40%, O 36%, Al 24%"}, {"frequency_cm-1": 208, "symmetry": "A1", "area_percent_of_strongest": 7, "kinetic_energy_and_motion": "O 92%"}, {"frequency_cm-1": 224, "symmetry": "A2", "area_percent_of_strongest": "<1", "kinetic_energy_and_motion": "O 88%"}, {"frequency_cm-1": 276, "symmetry": "B2", "area_percent_of_strongest": 2, "kinetic_energy_and_motion": "O 61%, Al 32%"}, {"frequency_cm-1": 288, "symmetry": "A1", "area_percent_of_strongest": 14, "kinetic_energy_and_motion": "O 93%"}, {"frequency_cm-1": 294, "symmetry": "A2", "area_percent_of_strongest": "<1", "kinetic_energy_and_motion": "Al 62%, O 37%"}, {"frequency_cm-1": 295, "symmetry": "B1", "area_percent_of_strongest": 2, "kinetic_energy_and_motion": "O 65%, Al 34%"}, {"frequency_cm-1": 353, "symmetry": "B2", "area_percent_of_strongest": "<1", "kinetic_energy_and_motion": "O 81%, Al 18%"}, {"frequency_cm-1": 365, "symmetry": "B1", "area_percent_of_strongest": "<1", "kinetic_energy_and_motion": "O 70%, Al 30%"}, {"frequency_cm-1": 367, "symmetry": "A2", "area_percent_of_strongest": "<1", "kinetic_energy_and_motion": "O 64%, Al 36%"}, {"frequency_cm-1": 371, "symmetry": "A1", "area_percent_of_strongest": 23, "kinetic_energy_and_motion": "O 94%"}, {"frequency_cm-1": 392, "symmetry": "B2", "area_percent_of_strongest": 1, "kinetic_energy_and_motion": "O 86%"}, {"frequency_cm-1": 413, "symmetry": "A1", "area_percent_of_strongest": 1, "kinetic_energy_and_motion": "O 55%, Al 44%"}, {"frequency_cm-1": 436, "symmetry": "B2", "area_percent_of_strongest": "<1", "kinetic_energy_and_motion": "O 70%, Al 29%"}, {"frequency_cm-1": 436, "symmetry": "B1", "area_percent_of_strongest": "<1", "kinetic_energy_and_motion": "Al 54%, O 46%"}, {"frequency_cm-1": 465, "symmetry": "A2", "area_percent_of_strongest": "<1", "kinetic_energy_and_motion": "O 68%, Al 32%"}, {"frequency_cm-1": 471, "symmetry": "A1", "area_percent_of_strongest": 2, "kinetic_energy_and_motion": "O 89%"}, {"frequency_cm-1": 550, "symmetry": "A1", "area_percent_of_strongest": 3, "kinetic_energy_and_motion": "Al 81%, O 19%; stretches Al–O"}, {"frequency_cm-1": 572, "symmetry": "B2", "area_percent_of_strongest": 5, "kinetic_energy_and_motion": "Al 63%, O 36%"}, {"frequency_cm-1": 620, "symmetry": "A2", "area_percent_of_strongest": 6, "kinetic_energy_and_motion": "Al 73%, O 27%; stretches Al–O"}, {"frequency_cm-1": 624, "symmetry": "A1", "area_percent_of_strongest": 1, "kinetic_energy_and_motion": "Al 74%, O 26%; stretches Al–O"}, {"frequency_cm-1": 640, "symmetry": "B1", "area_percent_of_strongest": "<1", "kinetic_energy_and_motion": "Al 62%, O 38%; stretches Al–O"}, {"frequency_cm-1": 677, "symmetry": "B2", "area_percent_of_strongest": "<1", "kinetic_energy_and_motion": "Al 52%, O 48%; stretches Al–O"}, {"frequency_cm-1": 780, "symmetry": "B1", "area_percent_of_strongest": "<1", "kinetic_energy_and_motion": "O 87%; stretches Al–O"}, {"frequency_cm-1": 801, "symmetry": "A2", "area_percent_of_strongest": "<1", "kinetic_energy_and_motion": "O 71%, Al 29%; stretches Al–O"}, {"frequency_cm-1": 805, "symmetry": "A1", "area_percent_of_strongest": "<1", "kinetic_energy_and_motion": "O 71%, Al 29%; stretches Al–O"}, {"frequency_cm-1": 811, "symmetry": "B1", "area_percent_of_strongest": "<1", "kinetic_energy_and_motion": "O 79%, Al 21%; stretches Al–O"}, {"frequency_cm-1": 812, "symmetry": "B2", "area_percent_of_strongest": "<1", "kinetic_energy_and_motion": "O 74%, Al 26%; stretches Al–O"}, {"frequency_cm-1": 863, "symmetry": "A2", "area_percent_of_strongest": 1, "kinetic_energy_and_motion": "O 80%, Al 20%; stretches Al–O"}, {"frequency_cm-1": 888, "symmetry": "B1", "area_percent_of_strongest": "<1", "kinetic_energy_and_motion": "O 82%, Al 18%; stretches Al–O"}, {"frequency_cm-1": 892, "symmetry": "B2", "area_percent_of_strongest": "<1", "kinetic_energy_and_motion": "O 81%, Al 19%; stretches Al–O"}], "optical_modes_by_where_symmetry_allows_them": {"Raman": "9A2", "Raman and infrared": "10A1 + 9B1 + 11B2"}, "mean_electronic_permittivity": 3.46}, "structure": {"cell": {"a": 8.467, "b": 9.252, "c": 5.084}, "sites": [["Pb", "4b", 0.25, 0.0299, 0], ["Al", "8c", 0.0542, 0.1718, 0.4687], ["O", "4a", 0, 0, 0.3588], ["O", "4b", 0.25, 0.1856, 0.3501], ["O", "8c", 0.0555, 0.1911, 0.8126]], "relaxed_in": "r²SCAN", "starting_structure": "a measured one from the Crystallography Open Database"}, "ground_state": {"method": "r²SCAN", "program": "dft", "energy_above_hull_meV_per_atom": 6, "magnetic_order": "none"}, "notes_on_the_results": {"notes": ["In the vibration at 79 cm⁻¹, with the largest move of an atom taken as 0.1 Å, the first-order changes of length include +0.01 to +0.07 Å for Pb–O (2.29 to 2.42 Å long, and changing most at 2.42).", "For the three strongest lines, the sites with at least 15% of the kinetic energy are: Pb (93%) in the A1 line at 79 cm⁻¹; O2 (41%) and O1 (38%) in the A1 line at 371 cm⁻¹; O2 (50%) and O3 (39%) in the A1 line at 288 cm⁻¹. An element's sites are numbered in the structure's order.", "Polar modes are given at their transverse frequencies, with only the Raman area that is scattered within about 15 cm⁻¹ of those. Their longitudinal and oblique waves scatter at other frequencies, up to 950 cm⁻¹, and are left out of the lines, the total and the shares."]}, "run_times": {"this_property": ["r²SCAN DFPT Γ-point phonons, permittivity and Born charges with their ground state (14 atoms, 48 k-points, further k-points of its own for the field's response): 91 s on 4 vCPUs (Intel Xeon 6975P-C).", "r²SCAN DFPT Raman tensors and χ⁽²⁾ with their ground state (14 atoms, 18 k-points, 75-point k-mesh for the density and further k-points of its own for the field's response): 35 s on 16 vCPUs (AMD EPYC).", "Together these used 15 vCPU-minutes."]}}